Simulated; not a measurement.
{"formula": "Pb(OH)Cl", "space_group": "Pnma", "property": "surface energy and band edges", "of": {"face": "(1 0 0)", "termination": "PbH, with O at 0.58 Å beneath it as cut"}, "method": {"name": "r²SCAN on a slab, with HSE06 for the band edges that are marked so", "program": "dft", "known_error": "In our tests on ten faces, ionisation energies were on average 0.4 eV off in HSE06 and 0.8 in r²SCAN, and up to 1.1 and 1.7 too low (MgO), and seven faces' affinities 0.3 and 0.4 eV off on average, and up to 0.9 and 1.2; the surface energy is untested."}, "notes": ["The cut breaks 5.1 Pb–Cl (3.05 Å) bonds per nm², besides 10.1 H–Cl (2.66 Å) contacts, for the two new faces together.", "The slab is bare and stoichiometric. A learned potential (PET-OMat) chose its cut and starting positions, from which r²SCAN relaxed it, with its middle held. A reconstruction may have been missed.", "The remaining notes are on the crystal's structure and ground state.", "The gap in r²SCAN is typically 20 to 30% too narrow, by our tests.", "With spin–orbit coupling a gap in r²SCAN is usually too narrow, so it needn't be nearer the real one than the gap without."], "values": {"surface_energy_J_per_m2": 0.21, "ionisation_energy_eV": 5.65, "electron_affinity_eV": 1.79, "ionisation_energy_hse06_eV": 6.04, "electron_affinity_hse06_eV": 1.6, "gap_at_face_eV": 3.85, "tensile_surface_stress_averaged_over_directions_N_per_m": 0.0, "outer_atoms_move_out_from_slab_middle_A": {"Pb": -0.21, "H": -0.3}}, "structure": {"cell": {"a": 7.146, "b": 4.05, "c": 9.735}, "sites": [["Pb", "4c", 0.2056, 0.25, 0.0846], ["O", "4c", 0.3746, 0.25, 0.4594], ["H", "4c", 0.291, 0.25, 0.3814], ["Cl", "4c", 0.4371, 0.25, 0.8219]], "relaxed_in": "r²SCAN", "starting_structure": "a measured one from the Crystallography Open Database", "slab": {"atoms": 48, "thickness_A": 21.4, "surface_cell": {"a": 4.05, "b": 9.74, "gamma": 90.0}}}, "ground_state": {"method": "r²SCAN", "program": "dft", "energy_above_hull_meV_per_atom": 0, "magnetic_order": "none"}, "notes_on_the_results": {"notes": ["The values leave out spin–orbit coupling, which takes the crystal's gap from 3.85 to 3.52 eV, and can move both band edges."]}, "run_times": {"this_property": ["The learned potential PET-OMat, first guess at the structure, which DFT may not use (16 atoms): 11 s on 4 vCPUs (AMD EPYC).", "The learned potential PET-OMat, screening and relaxations of candidate slabs, 3 runs (at most 128 atoms): from 77 s (1 face) to 7.3 min (13 faces) on 16 vCPUs (AMD EPYC), summing to 10 min.", "r²SCAN relaxation in a fixed cell, 6 runs (cell with vacuum): from 26 s (32 atoms, 8 k-points, 7 steps) to 44 s (48 atoms, 8 k-points, 6 steps) on 16 vCPUs, summing to 3.3 min.", "r²SCAN single point, 9 runs: from 6 s (16 atoms, 45 k-points) to 31 s (32 atoms, 15 k-points, cell with vacuum) on 4 vCPUs (Intel Xeon), summing to 2.5 min.", "r²SCAN single point, 3 runs (48 atoms, cell with vacuum): from 21 s (15 k-points) to 24 s (10 k-points) on 16 vCPUs (Intel Xeon), summing to 68 s.", "r²SCAN single point with band energies, 3 runs (48 atoms, cell with vacuum): from 37 s (10 k-points, bands at 21 k-points) to 90 s (15 k-points, bands at 21 k-points) on 16 vCPUs, summing to 2.8 min.", "r²SCAN single point with band energies, 2 runs (16 atoms, bands at 1 k-point): 6 s (30 k-points) and 6 s (45 k-points) on 4 vCPUs (Intel Xeon).", "HSE06 single point with band energies (16 atoms, 30 k-points, bands at 2 k-points): 18 s on 16 vCPUs (Intel Xeon).", "HSE06 single point, 3 runs (32 atoms, cell with vacuum): from 44 s (3 k-points) to 62 s (6 k-points) on 16 vCPUs (Intel Xeon), summing to 2.6 min.", "Together these used 5.6 vCPU-hours.", "These runs were for 3 cuts of its faces together."]}}